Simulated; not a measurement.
{"formula": "Nd2NiB10", "space_group": "Pbam", "property": "optical response and colour of a metal", "method": {"name": "r²SCAN", "program": "our DFT code", "known_error": "In our tests on 21 metals, its reflectance near 633 nm missed the measured one by 4 percentage points in the median, but by 19 to 28 in copper, TiN and AuAl₂, and in an earlier test by 38 in VN."}, "notes": ["The spectrum is that of independent particles, without local fields or spin–orbit coupling. The free electrons' damping isn't calculated, but taken as 0.1 eV. The transitions between bands are smeared by 0.1 eV, and their lifetimes, which would smooth peaks and dips, are left out.", "A reflectance is a flat surface's at normal incidence, and the colour is that of its mirror reflection in daylight. They and ε are means over polarisations. The film is free-standing and has that mean ε, and the sunlight is AM1.5G. The sphere is far smaller than the wavelength, and a value for a range is a mean over photon energy.", "The 4f electrons of Nd are held in the core, so every transition from or to them is missing.", "The lowest plasmon is taken as the first energy at which ε₁ rises through zero with an ε₂ under 2, or under 5 if that zero is sharp. The strongest peak of energy loss can lie far higher. Over 8 eV ε₁ often grazes zero, so the plasmon can be many eV wide, and another zero could have counted. Its energy hasn't been tested against measurement.", "The remaining notes are on the crystal's structure and ground state.", "Nd is calculated as trivalent, with its 4f electrons held in the core, so their moment and levels are left out. Its PAW file is pslibrary's, regenerated with an added f projector that was set by agreement with VASP."], "structure": {"cell": {"a": 5.622, "b": 11.205, "c": 4.192}, "sites": [["Nd", "4g", 0.1888, 0.3632, 0], ["Ni", "2b", 0, 0, 0.5], ["B", "4h", 0.032, 0.1868, 0.5], ["B", "4h", 0.1269, 0.5413, 0.5], ["B", "4h", 0.1587, 0.6977, 0.5], ["B", "8i", 0.2003, 0.1138, 0.2001]], "relaxed_in": "r²SCAN", "starting_structure": "a calculated one from the Materials Project"}, "values": {"unscreened_plasma_energy_of_free_electrons_eV": 3.15, "least_unscreened_plasma_energy_over_polarisations_eV": 2.64, "polarisation_of_plasmon_and_onset": "along c", "lowest_plasmon_eV": 18.95, "interband_onset_eV": null, "reflectance_percent": {"450 nm": 35, "550 nm": 39, "633 nm": 43, "650 nm": 43}, "permittivity_at_633_nm": {"ε1": 4.3, "ε2": 14}, "interband_ε2": {"0.5 eV": 38, "0.75 eV": 26, "1 eV": 19, "1.25 eV": 13, "1.5 eV": 11, "2 eV": 14, "3 eV": 9.2, "5 eV": 8.5}, "colour_CIELAB": {"L*": 70, "a*": 1, "b*": 6, "C*": 6}, "sunlight_absorbed_by_an_opaque_piece_percent": 54, "daylight_through_a_10_nm_film_percent": 35, "width_of_hyperbolic_range_eV": 0.0, "absorption_of_a_small_sphere_in_water_um2_per_um3": {"400 to 700 nm": 16, "700 to 1350 nm": 8.4}, "mean_interband_ε2_from_800_to_2500_nm": 20}, "ground_state": {"method": "r²SCAN", "program": "our DFT code", "energy_above_hull_meV_per_atom": 0, "magnetic_order_without_4f_moments": "none"}, "notes_on_the_results": {"notes": ["The free electrons' plasma energy is 3.15 eV (3.4 along a, 2.6 along b and 3.4 along c). The plasmon is given for light polarised along c, where the crystal conducts best. That polarisation's ε₁ first rises through zero at 1.57 eV, but with an ε₂ of 9.0 that is too damped to count as a plasmon. The lowest zero that is sharp, or has little loss, is the plasmon at 18.95 eV.", "Up to 8 eV, the mean ε₂ of the transitions between bands has a local peak of 14 at 1.8 eV. For light polarised along c, the ε₂ of the transitions between bands is already over 1 at 0.3 eV, the lowest energy that is looked at, so no onset is given. A clear window, in which it stays under 1 just above the plasmon, is looked for only where the plasmon lies under 5 eV.", "At 633 nm, by axis, ε is 5.0 + 16i along a, 5.0 + 17i along b and 2.9 + 9.2i along c. Depending on the polarisation, it reflects 46% along a, 47% along b and 36% along c, a contrast of 11 points.", "The absorption of a small sphere of it in water has no strong, clear peak between 0.5 and 5 eV, but rises to 39 μm² per μm³ by 5 eV. The sphere's plasmon needs ε₁ near −3.5 and a small ε₂.", "From 0.60 eV to 1.56 eV, ε₁ is negative for one polarisation and positive for another, and that is the widest of several such stretches. But to count as hyperbolic it has to be larger in size than ε₂ in both, and no such range is 0.05 eV wide. Within that stretch it comes nearest at 1.31 eV, where ε is 5.5 + 12i along a, 3.5 + 15i along b and −4.7 + 10i along c."]}, "run_times": {"this_property": ["Our DFT code, r²SCAN single point with independent-particle optics (26 atoms, 240 k-points, 119 empty bands): 23 min on 16 vCPUs (AMD EPYC)."]}}